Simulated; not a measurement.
{"formula": "YNi6Si4", "space_group": "P-6m2", "property": "surface energy and work function", "of": {"face": "(0 0 0 1)", "terminations": ["Ni3Si3, with YNi3Si at 1.84 Å beneath it as cut", "YNi3Si, with Ni3Si3 at 1.84 Å beneath it as cut"]}, "method": {"name": "r²SCAN on a slab", "program": "dft", "known_error": "In our r²SCAN tests, work functions were 0.2 eV too low on average and up to 0.7 (37 faces of 16 crystals), and five elements' mean surface energies within 21% of measurement; compounds' are untested."}, "notes": ["The slab has no spin, so any moment that Ni would take up at the face is left out.", "The surface stress is rough: in our test on one face of a metal, it went from 0.8 to 1.9 N/m with the mesh and the thickness.", "The slab's two sides differ, so its energy and stress are their means, and any pair of numbers is in the order of the terminations.", "The slab is bare and stoichiometric. A learned potential (PET-OMat) chose its cut and starting positions, from which r²SCAN relaxed it, with its middle held. A reconstruction may have been missed, and no other thickness was tried."], "values": {"mean_surface_energy_J_per_m2": 2.0, "work_function_eV": [4.8, 4.02], "mean_tensile_surface_stress_averaged_over_directions_N_per_m": 2.4, "outer_atoms_move_out_from_slab_middle_A": [{"Ni": -0.17, "Si": 0.05}, {"Y": 0.04, "Ni": -0.19, "Si": 0.06}]}, "structure": {"cell": {"a": 6.552, "c": 3.681}, "sites": [["Y", "1a", 0, 0, 0], ["Ni", "3j", 0.5352, 0.4648, 0], ["Ni", "3k", 0.2049, 0.7951, 0.5], ["Si", "1c", "1/3", "2/3", 0], ["Si", "3k", 0.8028, 0.1972, 0.5]], "relaxed_in": "r²SCAN", "starting_structure": "a calculated one from the Alexandria database", "slab": {"atoms": 33, "thickness_A": 11.0, "surface_cell": {"a": 6.55, "b": 6.55, "gamma": 120.0}}}, "ground_state": {"method": "r²SCAN", "program": "dft", "energy_above_hull_meV_per_atom": 4, "magnetic_order": "none"}, "notes_on_the_results": {"notes": ["The cut breaks 24.2 Ni–Si (2.35 to 2.39 Å), 16.1 Ni–Ni (2.72 Å), 8.1 Y–Ni (2.97 Å), 8.1 Y–Si (2.90 Å) and 2.7 Y–Y (3.68 Å) bonds per nm², for the two new faces together."]}, "run_times": {"this_property": ["The learned potential PET-OMat, first guess at the structure, which DFT may not use (11 atoms): 12 s on 4 vCPUs (Intel Xeon).", "The learned potential PET-OMat, screening and relaxations of candidate slabs, 3 runs (at most 112 atoms): from 22 s (1 face) to 2.9 min (11 faces) on 16 vCPUs, summing to 4.5 min.", "r²SCAN relaxation in a fixed cell (55 atoms, 36 k-points, cell with vacuum, 5 steps): 1.8 min on 16 vCPUs (AMD EPYC).", "r²SCAN single point (55 atoms, 81 k-points, cell with vacuum): 2.5 min on 16 vCPUs (AMD EPYC).", "r²SCAN single point, 2 runs (11 atoms): 23 s (1,458 k-points) and 6.9 min (2,349 k-points) on 4 vCPUs.", "r²SCAN relaxation in a fixed cell, 3 runs (cell with vacuum): from 33 s (33 atoms, 36 k-points, 4 steps) to 59 s (44 atoms, 30 k-points, 5 steps) on 16 vCPUs (Intel Xeon), summing to 2.2 min.", "r²SCAN single point, 4 runs: from 35 s (33 atoms, 81 k-points, cell with vacuum) to 1.8 min (22 atoms, 900 k-points) on 16 vCPUs (Intel Xeon), summing to 4.8 min.", "r²SCAN single point (11 atoms, 1,620 k-points): 3.2 min on 4 vCPUs (Intel Xeon).", "Together these used 4.9 vCPU-hours.", "These runs were for 4 cuts of its faces together."]}}